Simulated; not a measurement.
{"formula": "CrH16C8O2Br2", "space_group": "P-1", "property": "effective masses", "method": {"name": "r²SCAN+rVV10 without spin–orbit coupling or phonons, as the bare bands' conductivity masses, averaged over each edge's carriers at 300 K", "program": "The DFT code and BoltzTraP2 26.3.1", "known_error": "We have no test on magnets or on bands as narrow as its electrons' and holes', whose masses depend strongly on the functional, and whose real carriers often hop as small polarons."}, "notes": ["A carrier's mass is the harmonic mean over directions.", "The distance to the next band is the least at one k-point, among the states within 0.1 eV of the edge.", "The moments are held in their order, which a real crystal may have lost at 300 K. Another order, even of nearly the same energy, can halve or double a heavy mass.", "Values are capped at 50 mₑ. A heavier mass is only rough, and the interpolation's noise can make it far too light.", "The remaining notes are on the crystal's structure and ground state.", "Without a U, the gap in r²SCAN+rVV10 of a compound with moments on an open d shell can be several times too narrow.", "r²SCAN+rVV10 can choose the wrong magnetic order, or give one to a crystal that really has none."], "caution": "Some of these results are doubtful; see the notes after them.", "values": {"electron_mass_mₑ": 13, "electron_masses_by_direction_mₑ": {"at 19° from c": 7.3, "at 18° from the normal to the bc plane": 11, "at 6° from the normal to the ac plane": "over 50"}, "electron_density_of_states_mass_mₑ": 8.9, "effective_density_of_conduction_states_at_300_K_per_cm3": 6.7e+20, "distance_to_the_next_conduction_band_of_its_spin_eV": 1.6, "hole_mass_mₑ": 8.2, "hole_masses_by_direction_mₑ": {"along a": 2.7, "at 16° from [1−1−1]": "over 50", "at 25° from the normal to the ac plane": "over 50"}, "hole_density_of_states_mass_mₑ": 11, "effective_density_of_valence_states_at_300_K_per_cm3": 9e+20, "distance_to_the_next_valence_band_of_its_spin_eV": 0.83}, "structure": {"cell": {"a": 4.004, "b": 7.376, "c": 9.159, "alpha": 87.61, "beta": 78.24, "gamma": 87.37}, "sites": [["Cr", "1a", 0, 0, 0], ["H", "2i", 0.0728, 0.2422, 0.4534], ["H", "2i", 0.098, 0.0303, 0.6478], ["H", "2i", 0.1175, 0.4613, 0.6374], ["H", "2i", 0.1834, 0.5835, 0.9098], ["H", "2i", 0.2093, 0.3828, 0.1517], ["H", "2i", 0.3634, 0.7527, 0.4605], ["H", "2i", 0.5047, 0.5488, 0.6615], ["H", "2i", 0.5059, 0.9307, 0.6578], ["C", "2i", 0.0634, 0.642, 0.8213], ["C", "2i", 0.1862, 0.7498, 0.5682], ["C", "2i", 0.2339, 0.582, 0.6666], ["C", "2i", 0.2366, 0.9033, 0.6657], ["O", "2i", 0.1007, 0.8386, 0.8169], ["Br", "2i", 0.3901, 0.7917, 0.1277]], "relaxed_in": "r²SCAN+rVV10", "starting_structure": "a measured one from the Crystallography Open Database"}, "ground_state": {"method": "r²SCAN+rVV10", "program": "dft", "energy_above_hull_meV_per_atom": 140, "magnetic_order": "antiferromagnetic"}, "notes_on_the_results": {"notes": ["Electrons: 7.33 mₑ at 19° from c, 11.1 at 18° from the normal to the bc plane and 130 at 6° from the normal to the ac plane, with a harmonic mean of 12.8. Their density-of-states mass, with all bands and valleys, is 8.92 mₑ. At the edge's own wavevector, the next band of its spin lies 1.71 eV higher. Among the states within 0.1 eV of the edge, that vertical distance falls to about 1.60 eV.", "Holes: 2.74 mₑ along a, 660 at 16° from [1−1−1] and 770 at 25° from the normal to the ac plane, with a harmonic mean of 8.16. Their density-of-states mass, with all bands and valleys, is 10.9 mₑ. At the edge's own wavevector, the next band of its spin lies 1.00 eV lower. Among the states within 0.1 eV of the edge, that vertical distance falls to about 0.83 eV.", "The gap of these bands, 1.39 eV, is well under HSE06's, 3.47, but HSE06 can overstate the gaps of such compounds, so either may be the nearer.", "The magnetic cell is twice as large as the crystal's primitive cell. That folds the bands, so the next band can be the same one, brought from another wavevector."]}, "run_times": {"this_property": ["r²SCAN+rVV10 single point with band energies, 4 runs (58 atoms, 80 k-points, spin-polarised): from 44 s (bands at 61 k-points) to 2.0 min (bands at 320 k-points) on 16 vCPUs (AMD EPYC), summing to 5.9 min.", "BoltzTraP2, band interpolation and Boltzmann transport (58 atoms, 4 bands, 323 irreducible k-points): 3 s on 4 vCPUs (AMD EPYC).", "Together these used 95 vCPU-minutes."]}}